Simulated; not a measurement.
{"material": "amorphous Dy₁O₀.₉₁N₀.₃₉ on GaN", "family": "amorphous insulators on GaN and silicon carbide", "design": {"channel": "GaN", "host": "Dy", "guest": null, "share": 0.3, "nitrogen": 0.3}, "what": "one periodic stack of amorphous Dy₁O₀.₉₁N₀.₃₉ and GaN(0001), with two interfaces", "formula": "Dy46Ga120H18N140O48", "method": "Quenched from the melt with the learned potential PET-MAD, and partly relaxed in r²SCAN (our DFT code) with the channel's inner planes held. The barriers use this stack's line-up, HSE06 edges for the channel, and dielectric-dependent PBE0 edges for the vibrating glass. The channel is two mirrored halves, whose backs are capped with hydrogen and face each other across a gap.", "check_against_measurements": {"summary": "Barriers for holes were compared with 18 photoemission values from three groups, mostly of simple oxides on GaN. A change of insulator within one group's values was 0.63 eV off, against 1.03 eV for predicting no change, but among the metal oxides alone it was hardly better than predicting no change. Barriers for electrons failed the same check (1.6 eV off, no better than no change), and oxynitrides, the interface's own dipole and the other properties are unchecked.", "properties": {"barrier for holes": {"bar": "missed, with an error in a change of 0.63 eV, where 0.5 was allowed and predicting no change gives 1.03", "least_change_taken_as_resolved": "0.65 eV"}}, "failed": {"barrier for electrons": "an error in a change of 1.63 eV, against a bar of 0.50 and 1.60 for predicting no change"}}, "known_limit": "Against 12 measured cases on GaN and SiC, ten of this method's conduction edges were within about 0.8 eV, as often high as low. MgO's was about 3 eV too low, and that of an oxide of Al and Ti 1.5 eV too high. So a change in the barrier for electrons between insulators was no better than predicting none. Where our DFT code holds a lanthanide's 4f shell in the core, it uses pslibrary's PAW files with an added f projector. That projector was set by agreement with VASP, so a repeat in VASP isn't wholly independent.", "caveats": ["The learned potential treated Dy as Y. DFT has Dy with its 4f shell in the core, so the edges leave out any 4f levels.", "By our own rule, a cell is partly crystallised if its cations' strongest Bragg peak is over half a perfect crystal's. Glassy ones have 0.15 to 0.4 of it, and some lie between.", "The hybrid's gaps of these glasses can miss those of real films by about 2 eV either way. Silica's is 9.9 eV against a measured 8.9 (Afanas'ev and Stesmans, 2000), and MgO's barriers on GaN are 2.3 eV for holes and 0.1 for electrons, against a measured 1.2 and 2.8 (Supardan and colleagues, 2019)."], "quench_ps": 13.8, "partly_crystallised": false, "strongest_bragg_peak_of_the_cations": 0.487, "barriers_ev": {"electrons": 0.632, "holes": -0.563}, "r2scan_gap_at_one_k_point_ev": 1.605, "largest_force_left_ev_angstrom": 0.093, "structure_from_learned_potential": {"lattice_angstrom": [[9.567, 5.524, 0.0], [-9.567, 5.524, 0.0], [0.0, 0.0, 47.944]], "sites_fractional": [["Ga", 0.9892, 0.4787, 0.5835], ["Ga", 0.177, 0.8364, 0.5848], ["Ga", 0.9956, 0.018, 0.585], ["Ga", 0.1759, 0.34, 0.5747], ["Ga", 0.3143, 0.6515, 0.5882], ["Ga", 0.3323, 0.1614, 0.5856], ["Ga", 0.4987, 0.4983, 0.5849], ["Ga", 0.6583, 0.8208, 0.5889], ["Ga", 0.5248, 0.0068, 0.5885], ["Ga", 0.6659, 0.3444, 0.5863], ["Ga", 0.8503, 0.6747, 0.5836], ["Ga", 0.8287, 0.1798, 0.5882], ["N", 0.1546, 0.6598, 0.5719], ["N", 0.3468, 0.0013, 0.5732], ["N", 0.1698, 0.1681, 0.5708], ["N", 0.3405, 0.5072, 0.5693], ["N", 0.4926, 0.8234, 0.5748], ["N", 0.495, 0.3306, 0.5719], ["N", 0.6731, 0.6651, 0.5731], ["N", 0.8206, 0.001, 0.5744], ["N", 0.6703, 0.1799, 0.5717], ["N", 0.8336, 0.5015, 0.5708], ["N", 0.0116, 0.8525, 0.5729], ["N", 0.0007, 0.3222, 0.5689], ["Ga", 0.1656, 0.6659, 0.5312], ["Ga", 0.3364, 0.0003, 0.5318], ["Ga", 0.1672, 0.1642, 0.5296], ["Ga", 0.337, 0.504, 0.5291], ["Ga", 0.4989, 0.8321, 0.5328], ["Ga", 0.4999, 0.3329, 0.5312], ["Ga", 0.6678, 0.6672, 0.5316], ["Ga", 0.8301, 0.0, 0.5321], ["Ga", 0.6668, 0.1682, 0.5313], ["Ga", 0.8323, 0.4995, 0.5306], ["Ga", 0.0022, 0.8362, 0.5313], ["Ga", 0.9976, 0.3318, 0.5288], ["N", 0.0, 0.5, 0.5177], ["N", 0.1667, 0.8333, 0.5177], ["N", 0.0, 0.0, 0.5177], ["N", 0.1667, 0.3333, 0.5177], ["N", 0.3333, 0.6667, 0.5177], ["N", 0.3333, 0.1667, 0.5177], ["N", 0.5, 0.5, 0.5177], ["N", 0.6667, 0.8333, 0.5177], ["N", 0.5, 0.0, 0.5177], ["N", 0.6667, 0.3333, 0.5177], ["N", 0.8333, 0.6667, 0.5177], ["N", 0.8333, 0.1667, 0.5177], ["Ga", 0.0, 0.5, 0.4769], ["Ga", 0.1667, 0.8333, 0.4769], ["Ga", 0.0, 0.0, 0.4769], ["Ga", 0.1667, 0.3333, 0.4769], ["Ga", 0.3333, 0.6667, 0.4769], ["Ga", 0.3333, 0.1667, 0.4769], ["Ga", 0.5, 0.5, 0.4769], ["Ga", 0.6667, 0.8333, 0.4769], ["Ga", 0.5, 0.0, 0.4769], ["Ga", 0.6667, 0.3333, 0.4769], ["Ga", 0.8333, 0.6667, 0.4769], ["Ga", 0.8333, 0.1667, 0.4769], ["N", 0.1667, 0.6667, 0.4635], ["N", 0.3333, 1.0, 0.4635], ["N", 0.1667, 0.1667, 0.4635], ["N", 0.3333, 0.5, 0.4635], ["N", 0.5, 0.8333, 0.4635], ["N", 0.5, 0.3333, 0.4635], ["N", 0.6667, 0.6667, 0.4635], ["N", 0.8333, 1.0, 0.4635], ["N", 0.6667, 0.1667, 0.4635], ["N", 0.8333, 0.5, 0.4635], ["N", 0.0, 0.8333, 0.4635], ["N", 1.0, 0.3333, 0.4635], ["Ga", 0.1667, 0.6667, 0.4227], ["Ga", 0.3333, 1.0, 0.4227], ["Ga", 0.1667, 0.1667, 0.4227], ["Ga", 0.3333, 0.5, 0.4227], ["Ga", 0.5, 0.8333, 0.4227], ["Ga", 0.5, 0.3333, 0.4227], ["Ga", 0.6667, 0.6667, 0.4227], ["Ga", 0.8333, 1.0, 0.4227], ["Ga", 0.6667, 0.1667, 0.4227], ["Ga", 0.8333, 0.5, 0.4227], ["Ga", 0.0, 0.8333, 0.4227], ["Ga", 1.0, 0.3333, 0.4227], ["N", 0.0, 0.5, 0.4094], ["N", 0.1667, 0.8333, 0.4094], ["N", 0.0, 0.0, 0.4094], ["N", 0.1667, 0.3333, 0.4094], ["N", 0.3333, 0.6667, 0.4094], ["N", 0.3333, 0.1667, 0.4094], ["N", 0.5, 0.5, 0.4094], ["N", 0.6667, 0.8333, 0.4094], ["N", 0.5, 0.0, 0.4094], ["N", 0.6667, 0.3333, 0.4094], ["N", 0.8333, 0.6667, 0.4094], ["N", 0.8333, 0.1667, 0.4094], ["Ga", 0.0, 0.5, 0.3685], ["Ga", 0.1667, 0.8333, 0.3685], ["Ga", 0.0, 0.0, 0.3685], ["Ga", 0.1667, 0.3333, 0.3685], ["Ga", 0.3333, 0.6667, 0.3685], ["Ga", 0.3333, 0.1667, 0.3685], ["Ga", 0.5, 0.5, 0.3685], ["Ga", 0.6667, 0.8333, 0.3685], ["Ga", 0.5, 0.0, 0.3685], ["Ga", 0.6667, 0.3333, 0.3685], ["Ga", 0.8333, 0.6667, 0.3685], ["Ga", 0.8333, 0.1667, 0.3685], ["N", 0.1667, 0.6667, 0.3552], ["N", 0.3333, 1.0, 0.3552], ["N", 0.1667, 0.1667, 0.3552], ["N", 0.3333, 0.5, 0.3552], ["N", 0.5, 0.8333, 0.3552], ["N", 0.5, 0.3333, 0.3552], ["N", 0.6667, 0.6667, 0.3552], ["N", 0.8333, 1.0, 0.3552], ["N", 0.6667, 0.1667, 0.3552], ["N", 0.8333, 0.5, 0.3552], ["N", 0.0, 0.8333, 0.3552], ["N", 1.0, 0.3333, 0.3552], ["H", 0.3333, 1.0, 0.3339], ["H", 0.1667, 0.1667, 0.3339], ["H", 0.3333, 0.5, 0.3339], ["H", 0.5, 0.8333, 0.3339], ["H", 0.6667, 0.6667, 0.3339], ["H", 0.6667, 0.1667, 0.3339], ["H", 0.8333, 0.5, 0.3339], ["H", 0.0, 0.8333, 0.3339], ["H", 1.0, 0.3333, 0.3339], ["Ga", 0.9819, 0.4768, 0.9983], ["Ga", 0.1713, 0.8509, 0.9997], ["Ga", 0.9784, 0.9865, 0.9977], ["Ga", 0.1739, 0.3221, 0.9998], ["Ga", 0.3089, 0.6561, 0.9983], ["Ga", 0.3569, 0.1788, 0.999], ["Ga", 0.5088, 0.5211, 0.999], ["Ga", 0.6742, 0.8393, 0.0032], ["Ga", 0.5093, 0.9946, 0.0003], ["Ga", 0.6432, 0.3236, 0.0002], ["Ga", 0.8426, 0.6604, 0.9958], ["Ga", 0.8428, 0.1925, 0.0006], ["N", 0.15, 0.6661, 0.0117], ["N", 0.3457, 0.0057, 0.0132], ["N", 0.1677, 0.1516, 0.0109], ["N", 0.3317, 0.5015, 0.0114], ["N", 0.493, 0.8187, 0.0124], ["N", 0.4964, 0.3514, 0.0159], ["N", 0.681, 0.6754, 0.0125], ["N", 0.8302, 0.0135, 0.0141], ["N", 0.6647, 0.1674, 0.0141], ["N", 0.8224, 0.4878, 0.0126], ["N", 0.9964, 0.8319, 0.0126], ["N", 0.0178, 0.3377, 0.0155], ["Ga", 0.1637, 0.6662, 0.0533], ["Ga", 0.3349, 0.0011, 0.0541], ["Ga", 0.1668, 0.1639, 0.053], ["Ga", 0.3332, 0.5, 0.0534], ["Ga", 0.4983, 0.831, 0.0541], ["Ga", 0.4996, 0.3355, 0.0552], ["Ga", 0.6689, 0.6663, 0.054], ["Ga", 0.8341, 0.0028, 0.0548], ["Ga", 0.6667, 0.167, 0.0544], ["Ga", 0.832, 0.4987, 0.0534], ["Ga", 0.9989, 0.8327, 0.0534], ["Ga", 0.0026, 0.3343, 0.0551], ["N", 0.0, 0.5, 0.0675], ["N", 0.1667, 0.8333, 0.0675], ["N", 0.0, 0.0, 0.0675], ["N", 0.1667, 0.3333, 0.0675], ["N", 0.3333, 0.6667, 0.0675], ["N", 0.3333, 0.1667, 0.0675], ["N", 0.5, 0.5, 0.0675], ["N", 0.6667, 0.8333, 0.0675], ["N", 0.5, 0.0, 0.0675], ["N", 0.6667, 0.3333, 0.0675], ["N", 0.8333, 0.6667, 0.0675], ["N", 0.8333, 0.1667, 0.0675], ["Ga", 0.0, 0.5, 0.1083], ["Ga", 0.1667, 0.8333, 0.1083], ["Ga", 0.0, 0.0, 0.1083], ["Ga", 0.1667, 0.3333, 0.1083], ["Ga", 0.3333, 0.6667, 0.1083], ["Ga", 0.3333, 0.1667, 0.1083], ["Ga", 0.5, 0.5, 0.1083], ["Ga", 0.6667, 0.8333, 0.1083], ["Ga", 0.5, 0.0, 0.1083], ["Ga", 0.6667, 0.3333, 0.1083], ["Ga", 0.8333, 0.6667, 0.1083], ["Ga", 0.8333, 0.1667, 0.1083], ["N", 0.1667, 0.6667, 0.1217], ["N", 0.3333, 1.0, 0.1217], ["N", 0.1667, 0.1667, 0.1217], ["N", 0.3333, 0.5, 0.1217], ["N", 0.5, 0.8333, 0.1217], ["N", 0.5, 0.3333, 0.1217], ["N", 0.6667, 0.6667, 0.1217], ["N", 0.8333, 1.0, 0.1217], ["N", 0.6667, 0.1667, 0.1217], ["N", 0.8333, 0.5, 0.1217], ["N", 0.0, 0.8333, 0.1217], ["N", 1.0, 0.3333, 0.1217], ["Ga", 0.1667, 0.6667, 0.1625], ["Ga", 0.3333, 1.0, 0.1625], ["Ga", 0.1667, 0.1667, 0.1625], ["Ga", 0.3333, 0.5, 0.1625], ["Ga", 0.5, 0.8333, 0.1625], ["Ga", 0.5, 0.3333, 0.1625], ["Ga", 0.6667, 0.6667, 0.1625], ["Ga", 0.8333, 1.0, 0.1625], ["Ga", 0.6667, 0.1667, 0.1625], ["Ga", 0.8333, 0.5, 0.1625], ["Ga", 0.0, 0.8333, 0.1625], ["Ga", 1.0, 0.3333, 0.1625], ["N", 0.0, 0.5, 0.1759], ["N", 0.1667, 0.8333, 0.1759], ["N", 0.0, 0.0, 0.1759], ["N", 0.1667, 0.3333, 0.1759], ["N", 0.3333, 0.6667, 0.1759], ["N", 0.3333, 0.1667, 0.1759], ["N", 0.5, 0.5, 0.1759], ["N", 0.6667, 0.8333, 0.1759], ["N", 0.5, 0.0, 0.1759], ["N", 0.6667, 0.3333, 0.1759], ["N", 0.8333, 0.6667, 0.1759], ["N", 0.8333, 0.1667, 0.1759], ["Ga", 0.0, 0.5, 0.2167], ["Ga", 0.1667, 0.8333, 0.2167], ["Ga", 0.0, 0.0, 0.2167], ["Ga", 0.1667, 0.3333, 0.2167], ["Ga", 0.3333, 0.6667, 0.2167], ["Ga", 0.3333, 0.1667, 0.2167], ["Ga", 0.5, 0.5, 0.2167], ["Ga", 0.6667, 0.8333, 0.2167], ["Ga", 0.5, 0.0, 0.2167], ["Ga", 0.6667, 0.3333, 0.2167], ["Ga", 0.8333, 0.6667, 0.2167], ["Ga", 0.8333, 0.1667, 0.2167], ["N", 0.1667, 0.6667, 0.23], ["N", 0.3333, 1.0, 0.23], ["N", 0.1667, 0.1667, 0.23], ["N", 0.3333, 0.5, 0.23], ["N", 0.5, 0.8333, 0.23], ["N", 0.5, 0.3333, 0.23], ["N", 0.6667, 0.6667, 0.23], ["N", 0.8333, 1.0, 0.23], ["N", 0.6667, 0.1667, 0.23], ["N", 0.8333, 0.5, 0.23], ["N", 0.0, 0.8333, 0.23], ["N", 1.0, 0.3333, 0.23], ["H", 0.3333, 1.0, 0.2513], ["H", 0.1667, 0.1667, 0.2513], ["H", 0.3333, 0.5, 0.2513], ["H", 0.5, 0.8333, 0.2513], ["H", 0.6667, 0.6667, 0.2513], ["H", 0.6667, 0.1667, 0.2513], ["H", 0.8333, 0.5, 0.2513], ["H", 0.0, 0.8333, 0.2513], ["H", 1.0, 0.3333, 0.2513], ["N", 0.5141, 0.1647, 0.6711], ["Dy", 0.7022, 0.9665, 0.8157], ["Dy", 0.3713, 0.0946, 0.7098], ["O", 0.1715, 0.4414, 0.7971], ["Dy", 0.4166, 0.3887, 0.9357], ["O", 0.4225, 0.0768, 0.8596], ["O", 0.9748, 0.7815, 0.7773], ["Dy", 0.9969, 0.8643, 0.71], ["O", 0.9179, 0.6933, 0.6206], ["O", 0.2284, 0.2241, 0.794], ["Dy", 0.0887, 0.0692, 0.9379], ["O", 0.8724, 0.5247, 0.6696], ["N", 0.9741, 0.1669, 0.9131], ["O", 0.9972, 0.076, 0.6238], ["Dy", 0.1155, 0.5758, 0.8237], ["O", 0.9117, 0.9869, 0.8026], ["O", 0.0146, 0.3749, 0.8463], ["O", 0.553, 0.5185, 0.6758], ["O", 0.9735, 0.4975, 0.9133], ["Dy", 0.3885, 0.612, 0.7815], ["Dy", 0.5195, 0.8521, 0.7181], ["O", 0.8762, 0.2179, 0.7938], ["N", 0.6546, 0.1794, 0.9099], ["N", 0.8641, 0.6271, 0.9571], ["Dy", 0.5686, 0.9673, 0.8815], ["O", 0.6235, 0.3407, 0.7902], ["Dy", 0.7726, 0.5762, 0.7856], ["O", 0.2002, 0.9163, 0.9617], ["O", 0.6185, 0.4572, 0.9133], ["Dy", 0.4128, 0.9537, 0.6509], ["O", 0.5385, 0.9647, 0.9626], ["Dy", 0.8063, 0.8607, 0.7623], ["N", 0.2843, 0.7313, 0.7939], ["N", 0.7683, 0.636, 0.7341], ["Dy", 0.7366, 0.2653, 0.6509], ["O", 0.4984, 0.393, 0.8446], ["Dy", 0.1022, 0.3995, 0.9363], ["O", 0.0753, 0.0233, 0.8565], ["O", 0.8262, 0.6651, 0.8311], ["Dy", 0.8799, 0.2824, 0.8833], ["O", 0.3893, 0.7733, 0.6772], ["O", 0.1964, 0.2907, 0.9604], ["N", 0.9575, 0.0117, 0.7311], ["Dy", 0.4563, 0.31, 0.6489], ["O", 0.5335, 0.5903, 0.96], ["Dy", 0.1715, 0.1755, 0.7493], ["O", 0.8921, 0.8451, 0.667], ["Dy", 0.6302, 0.1348, 0.7624], ["N", 0.619, 0.6814, 0.7964], ["Dy", 0.6121, 0.6295, 0.8423], ["Dy", 0.7545, 0.39, 0.94], ["Dy", 0.2165, 0.5256, 0.7119], ["O", 0.9002, 0.206, 0.6678], ["O", 0.6878, 0.9717, 0.7527], ["O", 0.5213, 0.8206, 0.8442], ["Dy", 0.0499, 0.2265, 0.8184], ["O", 0.3827, 0.2833, 0.7274], ["O", 0.1944, 0.9594, 0.6791], ["Dy", 0.0785, 0.7173, 0.938], ["O", 0.0328, 0.851, 0.9096], ["O", 0.354, 0.8651, 0.9096], ["Dy", 0.7479, 0.6316, 0.6505], ["O", 0.3196, 0.5057, 0.9175], ["O", 0.2949, 0.1377, 0.6239], ["N", 0.5199, 0.2595, 0.9659], ["N", 0.8869, 0.3113, 0.9661], ["N", 0.9269, 0.3756, 0.6192], ["Dy", 0.7652, 0.0594, 0.9413], ["Dy", 0.4124, 0.2243, 0.8112], ["Dy", 0.4267, 0.7245, 0.9324], ["Dy", 0.8958, 0.632, 0.8716], ["O", 0.2033, 0.8358, 0.6245], ["O", 0.237, 0.4306, 0.6725], ["N", 0.8063, 0.2966, 0.7347], ["Dy", 0.4142, 0.6117, 0.6504], ["O", 0.6539, 0.7709, 0.6278], ["Dy", 0.2134, 0.966, 0.8799], ["O", 0.1137, 0.7635, 0.8513], ["Dy", 0.4316, 0.0582, 0.9391], ["O", 0.7706, 0.3969, 0.8625], ["Dy", 0.1851, 0.8099, 0.7619], ["N", 0.6212, 0.0413, 0.6254], ["O", 0.46, 0.4776, 0.6221], ["Dy", 0.5367, 0.5112, 0.7212], ["N", 0.6512, 0.8688, 0.9137], ["Dy", 0.7442, 0.7176, 0.9321], ["O", 0.2343, 0.6286, 0.9601], ["O", 0.6975, 0.9575, 0.6913], ["Dy", 0.8816, 0.9743, 0.881], ["Dy", 0.9972, 0.403, 0.7646], ["O", 0.0975, 0.3234, 0.734], ["O", 0.9265, 0.5004, 0.799], ["Dy", 0.0919, 0.9454, 0.6408], ["Dy", 0.7673, 0.2973, 0.8205], ["O", 0.3159, 0.1535, 0.9136], ["Dy", 0.7774, 0.9726, 0.6504], ["N", 0.5821, 0.0789, 0.8077], ["N", 0.7899, 0.0814, 0.8567], ["Dy", 0.8686, 0.1408, 0.7152], ["O", 0.1866, 0.9813, 0.7369], ["N", 0.4231, 0.6259, 0.734], ["O", 0.6517, 0.3773, 0.6249], ["N", 0.2336, 0.5683, 0.6232], ["Dy", 0.0816, 0.3163, 0.6404], ["Dy", 0.3834, 0.9098, 0.8234], ["Dy", 0.8632, 0.5062, 0.716], ["O", 0.4444, 0.9855, 0.7369], ["O", 0.2557, 0.9864, 0.8035], ["O", 0.7705, 0.7271, 0.8826], ["Dy", 0.0498, 0.6056, 0.638], ["Dy", 0.0327, 0.8871, 0.8176], ["N", 0.8838, 0.9423, 0.9607], ["Dy", 0.5554, 0.291, 0.8801], ["N", 0.0823, 0.6077, 0.7329]]}, "structure_after_r2scan": {"lattice_angstrom": [[9.567, 5.524, 0.0], [-9.567, 5.524, 0.0], [0.0, 0.0, 47.944]], "sites_fractional": [["Ga", 0.9877, 0.4762, 0.5839], ["Ga", 0.1748, 0.8311, 0.5857], ["Ga", 0.9968, 0.0206, 0.5856], ["Ga", 0.1834, 0.3601, 0.5832], ["Ga", 0.3173, 0.6454, 0.5861], ["Ga", 0.3262, 0.1583, 0.586], ["Ga", 0.5029, 0.4983, 0.5848], ["Ga", 0.658, 0.8197, 0.5884], ["Ga", 0.5202, 0.0032, 0.5897], ["Ga", 0.6626, 0.3378, 0.5867], ["Ga", 0.8473, 0.6722, 0.5837], ["Ga", 0.8338, 0.1825, 0.5861], ["N", 0.1554, 0.6568, 0.5722], ["N", 0.3425, 0.998, 0.5738], ["N", 0.169, 0.1779, 0.5728], ["N", 0.3494, 0.5074, 0.568], ["N", 0.4923, 0.8228, 0.5747], ["N", 0.4934, 0.3268, 0.5722], ["N", 0.6751, 0.6659, 0.5724], ["N", 0.8209, 0.0007, 0.5742], ["N", 0.6681, 0.1746, 0.5721], ["N", 0.8314, 0.4985, 0.5713], ["N", 0.0112, 0.8511, 0.5739], ["N", 0.0048, 0.3261, 0.5688], ["Ga", 0.1653, 0.6652, 0.5313], ["Ga", 0.336, 0.0002, 0.5323], ["Ga", 0.1676, 0.1689, 0.5315], ["Ga", 0.3354, 0.501, 0.5292], ["Ga", 0.4984, 0.8316, 0.5328], ["Ga", 0.4991, 0.3325, 0.5315], ["Ga", 0.6671, 0.6666, 0.5315], ["Ga", 0.8306, 0.0001, 0.5321], ["Ga", 0.6664, 0.1677, 0.5315], ["Ga", 0.8323, 0.499, 0.5309], ["Ga", 0.0023, 0.8366, 0.5317], ["Ga", 0.0003, 0.332, 0.5294], ["N", 0.0, 0.5, 0.5177], ["N", 0.1667, 0.8333, 0.5177], ["N", 0.0, 0.0, 0.5177], ["N", 0.1667, 0.3333, 0.5177], ["N", 0.3333, 0.6667, 0.5177], ["N", 0.3333, 0.1667, 0.5177], ["N", 0.5, 0.5, 0.5177], ["N", 0.6667, 0.8333, 0.5177], ["N", 0.5, 0.0, 0.5177], ["N", 0.6667, 0.3333, 0.5177], ["N", 0.8333, 0.6667, 0.5177], ["N", 0.8333, 0.1667, 0.5177], ["Ga", 0.0, 0.5, 0.4769], ["Ga", 0.1667, 0.8333, 0.4769], ["Ga", 0.0, 0.0, 0.4769], ["Ga", 0.1667, 0.3333, 0.4769], ["Ga", 0.3333, 0.6667, 0.4769], ["Ga", 0.3333, 0.1667, 0.4769], ["Ga", 0.5, 0.5, 0.4769], ["Ga", 0.6667, 0.8333, 0.4769], ["Ga", 0.5, 0.0, 0.4769], ["Ga", 0.6667, 0.3333, 0.4769], ["Ga", 0.8333, 0.6667, 0.4769], ["Ga", 0.8333, 0.1667, 0.4769], ["N", 0.1667, 0.6667, 0.4635], ["N", 0.3333, 1.0, 0.4635], ["N", 0.1667, 0.1667, 0.4635], ["N", 0.3333, 0.5, 0.4635], ["N", 0.5, 0.8333, 0.4635], ["N", 0.5, 0.3333, 0.4635], ["N", 0.6667, 0.6667, 0.4635], ["N", 0.8333, 1.0, 0.4635], ["N", 0.6667, 0.1667, 0.4635], ["N", 0.8333, 0.5, 0.4635], ["N", 0.0, 0.8333, 0.4635], ["N", 1.0, 0.3333, 0.4635], ["Ga", 0.1667, 0.6667, 0.4227], ["Ga", 0.3333, 1.0, 0.4227], ["Ga", 0.1667, 0.1667, 0.4227], ["Ga", 0.3333, 0.5, 0.4227], ["Ga", 0.5, 0.8333, 0.4227], ["Ga", 0.5, 0.3333, 0.4227], ["Ga", 0.6667, 0.6667, 0.4227], ["Ga", 0.8333, 1.0, 0.4227], ["Ga", 0.6667, 0.1667, 0.4227], ["Ga", 0.8333, 0.5, 0.4227], ["Ga", 0.0, 0.8333, 0.4227], ["Ga", 1.0, 0.3333, 0.4227], ["N", 0.0, 0.5, 0.4094], ["N", 0.1667, 0.8333, 0.4094], ["N", 0.0, 0.0, 0.4094], ["N", 0.1667, 0.3333, 0.4094], ["N", 0.3333, 0.6667, 0.4094], ["N", 0.3333, 0.1667, 0.4094], ["N", 0.5, 0.5, 0.4094], ["N", 0.6667, 0.8333, 0.4094], ["N", 0.5, 0.0, 0.4094], ["N", 0.6667, 0.3333, 0.4094], ["N", 0.8333, 0.6667, 0.4094], ["N", 0.8333, 0.1667, 0.4094], ["Ga", 0.0, 0.5, 0.3685], ["Ga", 0.1667, 0.8333, 0.3685], ["Ga", 0.0, 0.0, 0.3685], ["Ga", 0.1667, 0.3333, 0.3685], ["Ga", 0.3333, 0.6667, 0.3685], ["Ga", 0.3333, 0.1667, 0.3685], ["Ga", 0.5, 0.5, 0.3685], ["Ga", 0.6667, 0.8333, 0.3685], ["Ga", 0.5, 0.0, 0.3685], ["Ga", 0.6667, 0.3333, 0.3685], ["Ga", 0.8333, 0.6667, 0.3685], ["Ga", 0.8333, 0.1667, 0.3685], ["N", 0.1667, 0.6667, 0.3552], ["N", 0.3333, 1.0, 0.3552], ["N", 0.1667, 0.1667, 0.3552], ["N", 0.3333, 0.5, 0.3552], ["N", 0.5, 0.8333, 0.3552], ["N", 0.5, 0.3333, 0.3552], ["N", 0.6667, 0.6667, 0.3552], ["N", 0.8333, 1.0, 0.3552], ["N", 0.6667, 0.1667, 0.3552], ["N", 0.8333, 0.5, 0.3552], ["N", 0.0, 0.8333, 0.3552], ["N", 1.0, 0.3333, 0.3552], ["H", 0.3333, 1.0, 0.3339], ["H", 0.1667, 0.1667, 0.3339], ["H", 0.3333, 0.5, 0.3339], ["H", 0.5, 0.8333, 0.3339], ["H", 0.6667, 0.6667, 0.3339], ["H", 0.6667, 0.1667, 0.3339], ["H", 0.8333, 0.5, 0.3339], ["H", 0.0, 0.8333, 0.3339], ["H", 1.0, 0.3333, 0.3339], ["Ga", 0.9824, 0.4765, 0.998], ["Ga", 0.1712, 0.8491, 0.9996], ["Ga", 0.9777, 0.9861, 0.998], ["Ga", 0.1737, 0.3218, 0.9997], ["Ga", 0.3089, 0.6555, 0.9983], ["Ga", 0.3571, 0.1776, 0.9987], ["Ga", 0.5084, 0.5204, 0.999], ["Ga", 0.676, 0.8394, 0.0023], ["Ga", 0.5083, 0.9934, 0.0003], ["Ga", 0.6421, 0.3222, 0.0], ["Ga", 0.8429, 0.6601, 0.9956], ["Ga", 0.8421, 0.1917, 0.0005], ["N", 0.1504, 0.6656, 0.0119], ["N", 0.3454, 0.0047, 0.0132], ["N", 0.1676, 0.1514, 0.0109], ["N", 0.3315, 0.5008, 0.0115], ["N", 0.4936, 0.8181, 0.0122], ["N", 0.4961, 0.3506, 0.0159], ["N", 0.6807, 0.6747, 0.0124], ["N", 0.8302, 0.0137, 0.0144], ["N", 0.664, 0.1666, 0.014], ["N", 0.8225, 0.4868, 0.0123], ["N", 0.9969, 0.8315, 0.0126], ["N", 0.0177, 0.3373, 0.0154], ["Ga", 0.1634, 0.6662, 0.0532], ["Ga", 0.335, 0.001, 0.0539], ["Ga", 0.1668, 0.1637, 0.0529], ["Ga", 0.3331, 0.4999, 0.0533], ["Ga", 0.4984, 0.8308, 0.0538], ["Ga", 0.4995, 0.3354, 0.0551], ["Ga", 0.6691, 0.6666, 0.0537], ["Ga", 0.8338, 0.0028, 0.0547], ["Ga", 0.6664, 0.1668, 0.0543], ["Ga", 0.8319, 0.4985, 0.0532], ["Ga", 0.9989, 0.8325, 0.0533], ["Ga", 0.0027, 0.3345, 0.055], ["N", 0.0, 0.5, 0.0675], ["N", 0.1667, 0.8333, 0.0675], ["N", 0.0, 0.0, 0.0675], ["N", 0.1667, 0.3333, 0.0675], ["N", 0.3333, 0.6667, 0.0675], ["N", 0.3333, 0.1667, 0.0675], ["N", 0.5, 0.5, 0.0675], ["N", 0.6667, 0.8333, 0.0675], ["N", 0.5, 0.0, 0.0675], ["N", 0.6667, 0.3333, 0.0675], ["N", 0.8333, 0.6667, 0.0675], ["N", 0.8333, 0.1667, 0.0675], ["Ga", 0.0, 0.5, 0.1083], ["Ga", 0.1667, 0.8333, 0.1083], ["Ga", 0.0, 0.0, 0.1083], ["Ga", 0.1667, 0.3333, 0.1083], ["Ga", 0.3333, 0.6667, 0.1083], ["Ga", 0.3333, 0.1667, 0.1083], ["Ga", 0.5, 0.5, 0.1083], ["Ga", 0.6667, 0.8333, 0.1083], ["Ga", 0.5, 0.0, 0.1083], ["Ga", 0.6667, 0.3333, 0.1083], ["Ga", 0.8333, 0.6667, 0.1083], ["Ga", 0.8333, 0.1667, 0.1083], ["N", 0.1667, 0.6667, 0.1217], ["N", 0.3333, 1.0, 0.1217], ["N", 0.1667, 0.1667, 0.1217], ["N", 0.3333, 0.5, 0.1217], ["N", 0.5, 0.8333, 0.1217], ["N", 0.5, 0.3333, 0.1217], ["N", 0.6667, 0.6667, 0.1217], ["N", 0.8333, 1.0, 0.1217], ["N", 0.6667, 0.1667, 0.1217], ["N", 0.8333, 0.5, 0.1217], ["N", 0.0, 0.8333, 0.1217], ["N", 1.0, 0.3333, 0.1217], ["Ga", 0.1667, 0.6667, 0.1625], ["Ga", 0.3333, 1.0, 0.1625], ["Ga", 0.1667, 0.1667, 0.1625], ["Ga", 0.3333, 0.5, 0.1625], ["Ga", 0.5, 0.8333, 0.1625], ["Ga", 0.5, 0.3333, 0.1625], ["Ga", 0.6667, 0.6667, 0.1625], ["Ga", 0.8333, 1.0, 0.1625], ["Ga", 0.6667, 0.1667, 0.1625], ["Ga", 0.8333, 0.5, 0.1625], ["Ga", 0.0, 0.8333, 0.1625], ["Ga", 1.0, 0.3333, 0.1625], ["N", 0.0, 0.5, 0.1759], ["N", 0.1667, 0.8333, 0.1759], ["N", 0.0, 0.0, 0.1759], ["N", 0.1667, 0.3333, 0.1759], ["N", 0.3333, 0.6667, 0.1759], ["N", 0.3333, 0.1667, 0.1759], ["N", 0.5, 0.5, 0.1759], ["N", 0.6667, 0.8333, 0.1759], ["N", 0.5, 0.0, 0.1759], ["N", 0.6667, 0.3333, 0.1759], ["N", 0.8333, 0.6667, 0.1759], ["N", 0.8333, 0.1667, 0.1759], ["Ga", 0.0, 0.5, 0.2167], ["Ga", 0.1667, 0.8333, 0.2167], ["Ga", 0.0, 0.0, 0.2167], ["Ga", 0.1667, 0.3333, 0.2167], ["Ga", 0.3333, 0.6667, 0.2167], ["Ga", 0.3333, 0.1667, 0.2167], ["Ga", 0.5, 0.5, 0.2167], ["Ga", 0.6667, 0.8333, 0.2167], ["Ga", 0.5, 0.0, 0.2167], ["Ga", 0.6667, 0.3333, 0.2167], ["Ga", 0.8333, 0.6667, 0.2167], ["Ga", 0.8333, 0.1667, 0.2167], ["N", 0.1667, 0.6667, 0.23], ["N", 0.3333, 1.0, 0.23], ["N", 0.1667, 0.1667, 0.23], ["N", 0.3333, 0.5, 0.23], ["N", 0.5, 0.8333, 0.23], ["N", 0.5, 0.3333, 0.23], ["N", 0.6667, 0.6667, 0.23], ["N", 0.8333, 1.0, 0.23], ["N", 0.6667, 0.1667, 0.23], ["N", 0.8333, 0.5, 0.23], ["N", 0.0, 0.8333, 0.23], ["N", 1.0, 0.3333, 0.23], ["H", 0.3333, 1.0, 0.2513], ["H", 0.1667, 0.1667, 0.2513], ["H", 0.3333, 0.5, 0.2513], ["H", 0.5, 0.8333, 0.2513], ["H", 0.6667, 0.6667, 0.2513], ["H", 0.6667, 0.1667, 0.2513], ["H", 0.8333, 0.5, 0.2513], ["H", 0.0, 0.8333, 0.2513], ["H", 1.0, 0.3333, 0.2513], ["N", 0.4946, 0.1526, 0.6725], ["Dy", 0.694, 0.96, 0.8172], ["Dy", 0.345, 0.0764, 0.7104], ["O", 0.1516, 0.4253, 0.7971], ["Dy", 0.4127, 0.3847, 0.9357], ["O", 0.4041, 0.0902, 0.8556], ["O", 0.9608, 0.7636, 0.7777], ["Dy", 0.9695, 0.8401, 0.7109], ["O", 0.8976, 0.6772, 0.6216], ["O", 0.2091, 0.2046, 0.7964], ["Dy", 0.0835, 0.0667, 0.9383], ["O", 0.8459, 0.5097, 0.6703], ["N", 0.9693, 0.1624, 0.9141], ["O", 0.9857, 0.0644, 0.6249], ["Dy", 0.0988, 0.5598, 0.8235], ["O", 0.8961, 0.9711, 0.8016], ["O", 0.0183, 0.3699, 0.8485], ["O", 0.5227, 0.5027, 0.6767], ["O", 0.9659, 0.49, 0.914], ["Dy", 0.3694, 0.5937, 0.7819], ["Dy", 0.4927, 0.8291, 0.7176], ["O", 0.8594, 0.2004, 0.7964], ["N", 0.6453, 0.174, 0.9098], ["N", 0.8651, 0.628, 0.9569], ["Dy", 0.5672, 0.9571, 0.8826], ["O", 0.604, 0.3248, 0.7924], ["Dy", 0.7549, 0.5606, 0.786], ["O", 0.1999, 0.9105, 0.9617], ["O", 0.6171, 0.4573, 0.914], ["Dy", 0.3875, 0.938, 0.6519], ["O", 0.5368, 0.9644, 0.9627], ["Dy", 0.7804, 0.8406, 0.7635], ["N", 0.2723, 0.7176, 0.7946], ["N", 0.7473, 0.6134, 0.7351], ["Dy", 0.7099, 0.2384, 0.6519], ["O", 0.4916, 0.3939, 0.8458], ["Dy", 0.0984, 0.3961, 0.9358], ["O", 0.0659, 0.0225, 0.8554], ["O", 0.8132, 0.6588, 0.8306], ["Dy", 0.8728, 0.2768, 0.8832], ["O", 0.3709, 0.7538, 0.6745], ["O", 0.195, 0.2903, 0.9605], ["N", 0.9319, 0.9876, 0.7314], ["Dy", 0.4439, 0.2945, 0.6487], ["O", 0.5316, 0.5866, 0.96], ["Dy", 0.1449, 0.1473, 0.7517], ["O", 0.8708, 0.8295, 0.667], ["Dy", 0.6012, 0.1094, 0.7623], ["N", 0.601, 0.6644, 0.7958], ["Dy", 0.5997, 0.626, 0.8417], ["Dy", 0.7552, 0.3886, 0.9397], ["Dy", 0.1905, 0.4946, 0.714], ["O", 0.8765, 0.1864, 0.6689], ["O", 0.6651, 0.9543, 0.7511], ["O", 0.5189, 0.8105, 0.8455], ["Dy", 0.0371, 0.2138, 0.8206], ["O", 0.3552, 0.2621, 0.729], ["O", 0.1747, 0.9408, 0.6789], ["Dy", 0.0757, 0.7196, 0.937], ["O", 0.0349, 0.8672, 0.911], ["O", 0.3558, 0.8617, 0.9091], ["Dy", 0.7163, 0.618, 0.6495], ["O", 0.3172, 0.5034, 0.9178], ["O", 0.2827, 0.1218, 0.6243], ["N", 0.5162, 0.2564, 0.966], ["N", 0.884, 0.3079, 0.9662], ["N", 0.9126, 0.3656, 0.6196], ["Dy", 0.7629, 0.0553, 0.942], ["Dy", 0.3951, 0.2097, 0.8142], ["Dy", 0.4221, 0.7204, 0.9326], ["Dy", 0.8825, 0.622, 0.8698], ["O", 0.1838, 0.8108, 0.6253], ["O", 0.2086, 0.4175, 0.6725], ["N", 0.7811, 0.2751, 0.7361], ["Dy", 0.3898, 0.5848, 0.6509], ["O", 0.6494, 0.7678, 0.6265], ["Dy", 0.2042, 0.9711, 0.8788], ["O", 0.1013, 0.7608, 0.8518], ["Dy", 0.4314, 0.0567, 0.9382], ["O", 0.7611, 0.3873, 0.8622], ["Dy", 0.1689, 0.7928, 0.7623], ["N", 0.5938, 0.025, 0.6273], ["O", 0.4902, 0.4897, 0.623], ["Dy", 0.514, 0.4892, 0.7224], ["N", 0.6499, 0.8656, 0.9143], ["Dy", 0.7361, 0.709, 0.9317], ["O", 0.2319, 0.6254, 0.9603], ["O", 0.6723, 0.9366, 0.6915], ["Dy", 0.8775, 0.9682, 0.8822], ["Dy", 0.9719, 0.3776, 0.7658], ["O", 0.0728, 0.2955, 0.7357], ["O", 0.9082, 0.4822, 0.7995], ["Dy", 0.07, 0.924, 0.6411], ["Dy", 0.7435, 0.2812, 0.8203], ["O", 0.319, 0.1563, 0.9129], ["Dy", 0.7608, 0.9576, 0.6517], ["N", 0.5667, 0.0593, 0.8078], ["N", 0.7859, 0.0747, 0.8578], ["Dy", 0.8405, 0.1155, 0.7167], ["O", 0.1614, 0.9594, 0.737], ["N", 0.401, 0.6044, 0.7343], ["O", 0.635, 0.3519, 0.625], ["N", 0.2215, 0.503, 0.6164], ["Dy", 0.056, 0.2922, 0.6414], ["Dy", 0.3686, 0.8949, 0.8241], ["Dy", 0.8416, 0.4843, 0.717], ["O", 0.4156, 0.9603, 0.7364], ["O", 0.2426, 0.969, 0.8022], ["O", 0.7688, 0.7238, 0.8831], ["Dy", 0.0107, 0.5801, 0.6403], ["Dy", 0.0217, 0.8774, 0.8168], ["N", 0.8789, 0.9402, 0.9617], ["Dy", 0.5457, 0.2892, 0.8806], ["N", 0.0608, 0.5828, 0.7333]]}, "definitions": "The barrier for holes is the channel's valence edge less the insulator's, and that for electrons is the insulator's conduction edge less the channel's. By our own rule, the glass's valence edge passes over one filled level for every 20 anions, which in oxides usually puts it 0.2 to 0.7 eV under the highest, and with nitrogen can put it further. Its conduction edge passes over up to as many empty levels that are spread over fewer than ten atoms.", "run_times": ["r²SCAN and HSE06 on the channel's crystal in our DFT code (4 atoms): 11 s on 16 vCPUs (Intel Xeon).", "melt, quench and vibrations of the glass with PET-MAD, 6 runs (99 atoms): 1,450 to 2,124 s each on 4 vCPUs (AMD EPYC).", "r²SCAN relaxation of the glass in our DFT code, 6 runs (99 atoms): 302 to 860 s each on 16 vCPUs (Intel Xeon).", "levels of the glass in our DFT code, once with HSE06 and twice with dielectric-dependent PBE0, 6 runs (99 atoms): 347 to 723 s each on 16 vCPUs (Intel Xeon).", "melt and quench of the insulator on the channel with PET-MAD, 10 runs (282 atoms): 694 to 2,727 s each on 16 vCPUs (AMD EPYC, Intel Xeon).", "r²SCAN relaxation of the stack in our DFT code, 10 runs (372 atoms): 492 to 1,086 s each on 16 vCPUs (Intel Xeon)."]}